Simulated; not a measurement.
{"formula": "Rb3Y2PuO6", "space_group": "C2/m", "property": "orbital make-up of the electronic states", "method": {"name": "r²SCAN+U (U = 1 eV on Pu), with Löwdin's projections of the states", "program": "dft", "known_error": "We haven't tested it with a U on an f shell, and without a U another choice of orbitals often changes a share by 10 to 60% of itself, and typically moves a centre by 0.1 eV, or by 0.3 for an early metal's d and 0.7 for a metal's p."}, "notes": ["The DFT code projects the states on free atoms' orbitals, made orthogonal by Löwdin's method, and our own script averages over energy, so counts and shares are approximate.", "A shell's centre is the mean energy of the middle 80% of its filled states, over all its element's atoms, and its marks are the means around their 10% and 90% points. Its count includes its share of the bonds, so a formally empty shell has one too.", "What a shell has below the lowest energy that is counted, as in the 2s bands of N, O and F, is left out, so its count can be short.", "Energies are from the valence-band top, and states are counted down to −12 eV, or −17 for Rb 4p. A shell may have gaps between its marks, so its centre is a mean and needn't be a level. Weight in a distant band can pull a mark far out, and the centre too.", "The U lowers the filled states of the shell that it acts on and raises the empty ones, so these figures depend on its size.", "In reality the 5f states of Pu are much changed by spin–orbit coupling and by correlation, which are left out, so their figures are only a rough guide.", "The shares of the highest filled and the lowest empty state are means over any states that are degenerate with them. Those within 0.3 eV can differ, since a flatter band nearby can outweigh that state.", "The d shells of Y and Pu are wide enough to take in part of the neighbours' states, so their weight in the filled states can be too high.", "These states are calculated without spin–orbit coupling, which would split Rb 4p.", "The remaining notes are on the crystal's structure and ground state.", "With spin–orbit coupling a gap in r²SCAN+U is usually too narrow, so it needn't be nearer the real one than the gap without.", "r²SCAN+U can choose the wrong magnetic order, or give one to a crystal that really has none."], "caution": "Some of these results are doubtful; see the notes after them.", "values": {"filled_shells": {"Rb 4p": {"electrons_per_atom": 5.9, "centre_eV": -12.55, "lower_mark_eV": -13.3, "upper_mark_eV": -12.2}, "Y 4d": {"electrons_per_atom": 1.2, "centre_eV": -4.08, "lower_mark_eV": -4.7, "upper_mark_eV": -3.2}, "Pu 6d": {"electrons_per_atom": 1.2, "centre_eV": -4.17, "lower_mark_eV": -4.8, "upper_mark_eV": -3.4}, "Pu 5f": {"electrons_per_atom": 5.3, "centre_eV": -0.59, "lower_mark_eV": -2.9, "upper_mark_eV": 0.0}, "O 2p": {"electrons_per_atom": 5.0, "centre_eV": -3.64, "lower_mark_eV": -4.6, "upper_mark_eV": -2.9}}, "shares_within_0.3_eV_of_the_valence_band_top_percent": {"Pu 5f": 92, "O 2p": 5, "Y 4d": 1, "the rest": 1}, "shares_within_0.3_eV_of_the_conduction_band_bottom_percent": {"Y 4d": 29, "Pu 6d": 21, "O 2p": 5, "Pu 5f": 3, "the rest": 42}, "shares_of_the_highest_filled_state_percent": {"Pu 5f": 93, "O 2p": 6, "Y 4d": 1, "the rest": 1}, "shares_of_the_lowest_empty_state_percent": {"Y 4d": 30, "Pu 6d": 24, "O 2p": 4, "the rest": 42}}, "structure": {"cell": {"a": 6.132, "b": 10.576, "c": 6.827, "beta": 107.54}, "sites": [["Rb", "2a", 0, 0, 0], ["Rb", "4g", 0, 0.3326, 0], ["Y", "4h", 0, 0.1663, 0.5], ["Pu", "2d", 0, 0.5, 0.5], ["O", "4i", 0.2157, 0, 0.6779], ["O", "8j", 0.2304, 0.3291, 0.6768]], "relaxed_in": "r²SCAN+U (U = 1 eV on Pu)", "starting_structure": "a calculated one from the Alexandria database"}, "ground_state": {"method": "r²SCAN+U", "program": "dft", "energy_above_hull_meV_per_atom": 0, "magnetic_order": "antiferromagnetic"}, "notes_on_the_results": {"notes": ["The highest energy at which Rb 4p holds most of the states is −12.00 eV, and the next band begins 6.75 eV above that.", "The rest of the states lies in shells that aren't named, such as most elements' outer s, or in no orbital, as between the atoms. At the conduction-band bottom it is so large that the named shells are a poor description. Most metals' empty p shells aren't projected on, so their neighbours' counts and shares take in part of that weight.", "The remaining notes are on the crystal's structure and ground state.", "The ground state's moments on plutonium are the spins alone, without the orbital moments that spin–orbit coupling brings. The real moments on plutonium, and their order, may be quite different, or they may vanish.", "The electrons with a U may settle in several states, and this is the lowest that a search found in this cell."]}, "run_times": {"this_property": ["r²SCAN+U single point with density of states (24 atoms, 60 k-points, 480-point k-mesh for the density of states, spin-polarised): 7.0 min on 16 vCPUs (Intel Xeon)."]}}